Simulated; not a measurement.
{"formula": "Pb2CuUSe5", "space_group": "Cmc2_1", "property": "Bader charges", "method": {"name": "r²SCAN+rVV10, with Bader's analysis of the density", "program": "our DFT code", "known_error": "In our tests on over 100 crystals, our DFT code's and VASP's mean charges of an element differed by 0.01 e in the median, and by about 0.3 e at most, in perchlorates, where our DFT code's match a calculation with all the electrons."}, "notes": ["Sites are numbered by element in the order of the structure's list, and are given only where an element's atoms differ by 0.05 e or more.", "A Bader charge is not an oxidation state: in a salt it's usually smaller, and in an alloy it also counts how the atoms share the space.", "Our own script averages the atoms' charges, and gives any maximum of the density on a bond between two like atoms of a non-metal or metalloid to those atoms.", "The values leave out spin–orbit coupling.", "The remaining notes are on the crystal's structure and ground state.", "A partly filled 5f shell has several states in r²SCAN, and a calculation can end in one that is up to 0.1 eV per atom above the lowest, with another gap and another ranking of the magnetic orders.", "The ground state's moments on uranium are the spins alone, without the orbital moments that spin–orbit coupling brings. The real moments on uranium, and their order, may be quite different, or they may vanish.", "r²SCAN puts the filled 5f levels of uranium too high and the empty ones too low, so the real gap may be much wider than r²SCAN's.", "r²SCAN+rVV10 can choose the wrong magnetic order, or give one to a crystal that really has none."], "caution": "The crystal's structure or ground state is in some doubt; see the notes after the results.", "structure": {"cell": {"a": 4.122, "b": 17.957, "c": 12.727}, "sites": [["Pb", "4a", 0, 0.1028, 0], ["Pb", "4a", 0, 0.1024, 0.3589], ["Cu", "4a", 0, 0.4262, 0.1501], ["U", "4a", 0, 0.2067, 0.7247], ["Se", "4a", 0, 0.0561, 0.75], ["Se", "4a", 0, 0.2783, 0.3712], ["Se", "4a", 0, 0.3011, 0.081], ["Se", "4a", 0, 0.3599, 0.6992], ["Se", "4a", 0, 0.4923, 0.9859]], "relaxed_in": "r²SCAN+rVV10", "starting_structure": "a calculated one from the Alexandria database"}, "values": {"mean_charges_e": {"Pb": 0.98, "Cu": 0.4, "U": 1.95, "Se": -0.86}, "charges_of_unlike_sites_e": {"Se1": -0.81, "Se2": -0.92, "Se3": -0.85, "Se4": -0.9, "Se5": -0.84}, "mean_basin_volumes_Å3": {"Pb": 25.8, "Cu": 14.5, "U": 19.5, "Se": 30.0}}, "ground_state": {"method": "r²SCAN+rVV10", "program": "our DFT code", "energy_above_hull_meV_per_atom": 22, "magnetic_order": "antiferromagnetic"}, "notes_on_the_results": {"notes": ["The remaining notes are on the crystal's structure and ground state.", "The ground state's band edges weren't searched for again with spin–orbit coupling, so its gap with that may be too wide."]}, "run_times": {"this_property": ["Our DFT code, r²SCAN+rVV10 single point with Bader charges (36 atoms, 96 k-points, spin-polarised): 50 min on 16 vCPUs (Intel Xeon)."]}}